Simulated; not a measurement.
{"formula": "C24H26N4O14Zn", "space_group": "P-1", "property": "Bader charges", "method": {"name": "r²SCAN+rVV10, with Bader's analysis of the density", "program": "our DFT code", "known_error": "In our tests on over 100 crystals, our DFT code's and VASP's mean charges of an element differed by 0.01 e in the median, and by about 0.3 e at most, in perchlorates, where our DFT code's match a calculation with all the electrons."}, "notes": ["Sites are numbered by element in the order of the structure's list, and are given only where an element's atoms differ by 0.05 e or more.", "A Bader charge is not an oxidation state: in a salt it's usually smaller, and in an alloy it also counts how the atoms share the space.", "Our own script averages the atoms' charges, and gives any maximum of the density on a bond between two like atoms of a non-metal or metalloid to those atoms."], "caution": "The crystal's structure or ground state is in some doubt; see the notes after the results.", "structure": {"cell": {"a": 6.929, "b": 6.658, "c": 15.133, "alpha": 98.99, "beta": 91.06, "gamma": 113.67}, "sites": [["N", "2i", 0.1062, 0.2859, 0.8546], ["N", "2i", 0.488, 0.7603, 0.5202], ["H", "2i", 0.0866, 0.7036, 0.5102], ["H", "2i", 0.1363, 0.3154, 0.361], ["H", "2i", 0.1724, 0.8064, 0.3411], ["H", "2i", 0.2045, 0.7708, 0.1742], ["H", "2i", 0.179, 0.2371, 0.6026], ["H", "2i", 0.2491, 0.5567, 0.0011], ["H", "2i", 0.3052, 0.8093, 0.036], ["H", "2i", 0.3003, 0.2071, 0.1155], ["H", "2i", 0.4006, 0.8351, 0.8222], ["H", "2i", 0.4277, 0.1938, 0.0272], ["H", "2i", 0.4207, 0.3458, 0.8786], ["H", "2i", 0.3841, 0.1825, 0.3063], ["H", "2i", 0.4828, 0.3296, 0.7154], ["Zn", "1a", 0, 0, 0], ["C", "2i", 0.013, 0.2359, 0.185], ["C", "2i", 0.0371, 0.7739, 0.2953], ["C", "2i", 0.0291, 0.7181, 0.6502], ["C", "2i", 0.0602, 0.7558, 0.2044], ["C", "2i", 0.1194, 0.7583, 0.7378], ["C", "2i", 0.1512, 0.7262, 0.5785], ["C", "2i", 0.1575, 0.2523, 0.6736], ["C", "2i", 0.2986, 0.3166, 0.8264], ["C", "2i", 0.3324, 0.8013, 0.7536], ["C", "2i", 0.3267, 0.3014, 0.736], ["C", "2i", 0.3615, 0.7621, 0.5958], ["C", "2i", 0.4541, 0.7972, 0.6823], ["O", "2i", 0.0883, 0.8478, 0.8918], ["O", "2i", 0.0793, 0.2964, 0.9412], ["O", "2i", 0.2093, 0.308, 0.2022], ["O", "2i", 0.3078, 0.1077, 0.0602], ["O", "2i", 0.3638, 0.6978, 0.0304], ["O", "2i", 0.3338, 0.2321, 0.4652], ["O", "2i", 0.4114, 0.7507, 0.4449]], "relaxed_in": "r²SCAN+rVV10", "starting_structure": "a measured one from the Crystallography Open Database"}, "values": {"mean_charges_e": {"N": -0.2, "H": 0.28, "Zn": 1.44, "C": 0.23, "O": -0.96}, "charges_of_unlike_sites_e": {"N1": -0.75, "N2": 0.35, "H1": 0.1, "H2": 0.12, "H3": 0.1, "H4": 0.15, "H5": 0.11, "H6": 0.63, "H7": 0.62, "H8": 0.64, "H9": 0.11, "H10": 0.65, "H11": 0.19, "H12": 0.13, "H13": 0.12, "C1": 1.74, "C2": 0.01, "C3": 0.0, "C4": 0.42, "C5": -0.02, "C6": 0.0, "C7": -0.01, "C8": 0.41, "C9": -0.01, "C10": 0.02, "C11": 0.21, "C12": 0.0, "O1": -1.26, "O2": -0.69, "O3": -1.26, "O4": -1.29, "O5": -1.25, "O6": -0.5, "O7": -0.5}, "mean_basin_volumes_Å3": {"N": 8.2, "H": 4.6, "Zn": 8.8, "C": 9.8, "O": 16.5}}, "ground_state": {"method": "r²SCAN+rVV10", "program": "our DFT code", "energy_above_hull_meV_per_atom": 317, "magnetic_order": "none"}, "notes_on_the_results": {"notes": ["The remaining notes are on the crystal's structure and ground state.", "Its volume ends 8% smaller and its cell's b ends 8% shorter than in the measured structure from which it began. The calculation leaves out thermal and zero-point expansion.", "In our tests on crystals of molecules, so narrow a gap in r²SCAN+rVV10 was typically 25 to 40% narrower than HSE06's, which may itself be too narrow."]}, "run_times": {"this_property": ["Our DFT code, r²SCAN+rVV10 single point with Bader charges (69 atoms, 60 k-points): 58 s on 16 vCPUs (Intel Xeon)."]}}